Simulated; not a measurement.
{"formula": "BaAu2SiTe4", "space_group": "I222", "property": "Pockels effect", "method": {"name": "r²SCAN perturbation theory for χ⁽²⁾, the Raman tensors and the Born charges, and r²SCAN+rVV10 finite displacements for the vibrations at Γ, in a clamped cell at 0 K and at low optical frequency", "program": "The DFT code, with our own scripts for combining those by Veithen, Gonze and Ghosez's formula", "known_error": "The error of these figures isn't known, since our tests against measurement counted no such run."}, "notes": ["A direction in square brackets is a lattice vector's.", "The values leave out spin–orbit coupling.", "The remaining notes are on the crystal's structure and ground state.", "The ground state's two gaps alone don't show whether spin–orbit coupling has inverted the bands.", "Without spin–orbit coupling, a narrow gap in r²SCAN+rVV10 of a compound of Sb, Te, Hg or Tl can be too wide as well as too narrow."], "values": {"largest_r_pm_per_V": null, "largest_n3r_pm_per_V": null, "largest_n3r_over_the_permittivity_along_the_field_pm_per_V": null}, "structure": {"cell": {"a": 7.174, "b": 8.279, "c": 8.738}, "sites": [["Ba", "2a", 0, 0, 0], ["Au", "4j", 0, 0.5, 0.1676], ["Si", "2c", 0, 0, 0.5], ["Te", "8k", 0.201, 0.1814, 0.6653]], "relaxed_in": "r²SCAN+rVV10", "starting_structure": "a calculated one from the Open Quantum Materials Database"}, "ground_state": {"method": "r²SCAN+rVV10", "program": "dft", "energy_above_hull_meV_per_atom": 39, "magnetic_order": "none"}, "notes_on_the_results": {"notes": ["This run failed a check, so its figures are only in these notes, as calculated, and aren't given as values. In r²SCAN+rVV10 the gap is only 0.24 eV, under our limit of 0.3 eV, below which a response of third order may be far off. In r²SCAN+rVV10 the least direct gap is only 0.24 eV, under our limit of 0.7 eV, below which a response of third order depends strongly on the gap, and may not be converged. In r²SCAN+rVV10 the least direct gap is only 0.24 eV, under our limit of 0.3 eV, below which the response to a field may not be converged. A polar vibration, at 11 cm⁻¹, is too near zero to tell whether the crystal would distort, since for such a vibration a real frequency under 20 cm⁻¹ can't be told from an imaginary one. That vibration's kinetic energy is 34% Te, 33% Au and 33% Ba.", "The electrons' response keeps r²SCAN's own gap, which is about 0.3 eV on its k-mesh, though a mesh can miss the band edges. The cell is clamped, as above its acoustic resonances, so the part that a piezoelectric strain adds is left out.", "r in pm/V, with its electrons' and its ions' parts in brackets, and x, y and z along a, b and c: r₄₁ = −10.9 (−4.57, −6.31), r₆₃ = −3.70 (−3.40, −0.30), r₅₂ = +0.74 (−3.74, +4.48), and symmetry gives the rest.", "The largest coefficient for any polarisation of the light and direction of the field is 10.9 pm/V, for light polarised along [011] and a field along a. The clamped permittivity along that field is 15.1.", "Of that coefficient, taken as positive, the electrons give +4.56 pm/V and the ions +6.31. The ions' largest part comes from the vibration at 22 cm⁻¹ (+7.19 pm/V, with its kinetic energy 44% on Te, 39% on Ba and 17% on Au). An assumed error of 0.06 eV/Å² in the force constants could change the largest r by about 1.84 pm/V.", "The electrons' refractive index n at low frequency is 3.202 for light polarised along a, 2.898 along b and 2.762 along c. A field E changes the refractive index n by −n³rE/2.", "The product n³r reaches 247 pm/V, for about the same light and field as r.", "The ratio of n³r to the clamped permittivity along the field reaches 16.4 pm/V, for about the same light and field as r."]}, "run_times": {"this_property": ["r²SCAN DFPT Raman tensors and χ⁽²⁾ with their ground state (8 atoms, 4×4×4 k-mesh, 6×6×6 k-mesh for the density and further k-points of its own for the field's response): 27 min on 16 vCPUs (Intel Xeon).", "r²SCAN+rVV10 finite-difference Γ-point phonons with their ground state, 2 runs (8 atoms): 1.9 min (144 k-points) and 7.3 min (9×9×9 k-mesh) on 16 vCPUs (AMD EPYC).", "r²SCAN DFPT permittivity and Born charges with their ground state (8 atoms, 144 k-points, further k-points of its own for the field's response): 73 s on 16 vCPUs (AMD EPYC).", "Together these used 10 vCPU-hours."]}}